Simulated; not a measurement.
{"formula": "Ba3Se", "space_group": "R-3m", "property": "a calculation that gave no result", "of": {"calculation": "the spins' linear response", "settings": {"transition": "Néel", "functional": "r2SCAN"}}, "method": {"name": "the spins' linear response, for the crystal as relaxed in r²SCAN+rVV10", "program": "dft"}, "notes": ["The remaining notes are on the crystal's structure and ground state.", "r²SCAN+rVV10 can give a metal moments that are too large, or that the real one lacks, and can choose the wrong order."], "caution": "The crystal's structure or ground state is in some doubt; see the notes after the results.", "structure": {"cell": {"a": 4.572, "c": 35.138}, "sites": [["Ba", "3a", 0, 0, 0], ["Ba", "6c", 0, 0, 0.2215], ["Se", "3b", 0, 0, 0.5]], "relaxed_in": "r²SCAN+rVV10", "starting_structure": "a calculated one from the Alexandria database"}, "ground_state": {"method": "r²SCAN+rVV10", "program": "dft", "energy_above_hull_meV_per_atom": 79, "magnetic_order": "antiferromagnetic"}, "notes_on_the_results": {"notes": ["The calculation in r²SCAN gave no ordering temperature. The response couldn't be completed, as happens where a moment dies on the finer mesh or the state is unstable, so there are no values.", "The remaining notes are on the crystal's structure and ground state.", "In its magnetic order, a distortion strains the crystal by up to 0.4% and shifts atoms by up to 0.05 Å, which is averaged out in the structure that is given."]}, "run_times": {"this_calculation": ["r²SCAN single point (16 atoms, 24 k-points, spin-polarised, light settings): 23 s on 16 vCPUs (Intel Xeon).", "r²SCAN single point with exchange couplings, stopped by an error (16 atoms, 144 k-points, spin-polarised): 13 min on 32 vCPUs (Intel Xeon).", "Together these used 7.1 vCPU-hours."]}}